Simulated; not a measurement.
{"property": "capture of carriers at a defect's level", "host": "monoclinic HfO₂", "formula": "HfO2", "space_group": "P2_1/c", "defect": "La on a site of Hf next to Zr on a site of Hf", "symbol": "La_Hf–Zr_Hf", "level": "(+1/0)", "series": ["Capture at the levels of La_Hf–Zr_Hf in monoclinic HfO₂", "Capture at the (+1/0) level of La_Hf in monoclinic HfO₂, alone and with a neighbouring defect", "Capture at the (+1/0) level of Zr_Hf in monoclinic HfO₂, alone and with a neighbouring defect"], "method": "Every value is calculated by DFT, and not measured, in our plane-wave PAW DFT code. Each is under its method's name: the screened hybrid HSE06; DD-r²SCAN, which is r²SCAN with a share of 1/ε∞ = 0.22 of unscreened exact exchange; the middle-range hybrid HISS; or plain r²SCAN, whose gap is too narrow. The cell has 144 sites, on r²SCAN's lattice, with one mean-value k-point and smooth cutoffs centred on 510 eV (HSE06 and HISS) and 540 eV (DD-r²SCAN and r²SCAN). Each charge's start came from a search of many sites, shapes and spins in r²SCAN and HSE06, on an earlier build. HSE06 relaxed those starts. To find two states that a downhill path joins, one charge's structure is then given the other charge and relaxed. Each method relaxed both states at those spins, and followed each along the line through the minima, with closed shells kept unpolarised. Lower electronic states were searched for at both minima's structures, and not at the other points. The points take a looser SCF tolerance than the default, which moved a test's energy by under 0.2 meV. Where the carrier leaves its orbital on the defect, the difference of the two curves is extended as a straight line. Levels have Kumagai and Oba's correction (Phys. Rev. B 89, 195205), and count from that method's own band edges. The ions beyond the cell are added, as a second vibration that a point charge displaces, to the relaxation energies, Huang–Rhys factors, light, barriers and cross-sections. Cross-sections follow Alkauskas, Yan and Van de Walle (Phys. Rev. B 90, 075202), on each method's anharmonic curves. All take HSE06's electron–phonon coupling with the bands within 26 meV of the edge, uncorrected for the cell's charge, and a point charge's Sommerfeld factor at HSE06's harmonic mean mass. That analysis is by our own code. There is no spin–orbit coupling, dispersion term, vibrational entropy or narrowing of the gap by vibrations.", "lab_check": {"result": "This kind missed most of the marks that were set before it was compared with measurements. Only its levels passed. The figures are HSE06's, mostly for Si, Ge and GaN, and no gate oxide or silicon nitride was checked.", "levels": "Passed in HSE06 and DD-r²SCAN, and missed in the other two. 55 of 57 were found, and missed by 0.13 eV on average (10% of the gap), and by up to 0.67. DD-r²SCAN's missed by 0.13, HISS's by 0.18 and r²SCAN's by 0.28. Differences within a host missed by 0.14 eV, which is 90% of their mean size, though those over 0.2 eV had the right sign in 93% of pairs. The only three in oxides (Ga₂O₃ and ZnO) were all about 0.4 eV too shallow (34 to 71% of their depth). HSE06's gaps of GaN and AlN are 8% too narrow, and the other hybrids' 5 to 16% too wide. Oxides' gaps may be further off.", "relaxation_energies": "Missed. 20 were too large by 0.17 eV on average (53% of the measured mean), as an offset and not a factor, and the other hybrids' were larger still. In GaN about 0.07 eV of that comes from how the measured ones are defined. Changes within a host were good to 28%, and those over 0.1 eV had the right sign in 96% of pairs. Ten phonon energies were 37% too low, largely as they leave out the ions beyond the cell.", "light": "Missed. All 16 energies were too low, by 0.45 eV on average (17%; DD-r²SCAN's missed by 12% and HISS's by 11%) and by up to 1.3 in ZnO, though changes over 0.2 eV within a host all had the right sign. Ten widths in GaN were within 11% on average, but their order was unreliable.", "cross_sections": "Missed badly. 30 of 44 got a value. The 16 that release under three times their relaxation energy were off by a median factor of 10, and by up to 10⁵. The other 14 were off by a median factor of about 6,000, and by up to 10¹⁰ or more, nearly all too low, as were all 7 at attractive centres.", "barriers": "Missed. The cross-sections' own had a value for only 11, which missed by 0.02 eV on average, or as much as their size. Of the 16 classical barriers on the curves, 8 were under 0.1 eV, and the rest were 0.12 to 2.3 eV. So a high barrier or a small cross-section here doesn't show that the real capture is slow."}, "known_error": "A random sample, of 69 levels of 25 defects, was repeated in HSE06 in a cell about twice as large, at one k-point. In gaps over 2 eV the levels moved by 0.3% of the gap on average, the relaxation energies by 1.5% of their mean and the barriers by 5% of theirs. In narrower gaps those were 1.3%, 7% and 27%, the last mostly in a few cases. Cross-sections typically moved under twofold, but at worst by over 10⁵ (in Ge). By the later, fuller set of those repeats, about one in nine distances between the minima, and one in seven Huang–Rhys factors, moved by 10% or more. Searching 26 crossings in all coordinates changed their barriers by about 20% of their mean, and lowered 5 by over 0.1 eV. In a small cell, VASP's HSE06 repeated 172 sums of the two relaxation energies to 0.3% of their mean in the wider gaps, and to 0.5% in the narrower. In one more it ended in another electronic state, and was 55% higher. A barrier that rests on an extended curve is rough. Searching 61 defects again, with three times the random moves, found a lower state at 7 of their 183 stable charges (4%).", "definitions": "Q is the mass-weighted distance along the straight line from the higher charge's minimum (x = 0) to the lower's (x = 1). A charge's relaxation energy is its energy at the other's structure above its own minimum. Its phonon energy is from the cell's curvature along Q about that minimum, and its Huang–Rhys factor counts the phonons in its relaxation. A barrier on the curves is the least classical energy at which the two states meet, with the carrier at its band's edge. Tunnelling or a crossing off the line can make a real activation energy far lower, and a repulsive centre's field adds to it. Marcus's is (released − λ)²/4λ, for the mean relaxation energy λ, where the two are within twofold. A capture is inverted if it releases more than the final charge's relaxation energy. Light's energies are vertical ones, between the level and that band's edge. They're given where they lie in the gap and both charges keep the carrier on the defect, and don't show that it glows. A width is at half height, for a Gaussian. It takes one vibration along the line for all those in the cell, and so is narrower than they would give wherever soft and stiff ones both take part. A cross-section is for direct capture by many phonons alone, into one final structure, and is the coefficient over √(3kT/m), with the density-of-states mass. It leaves out capture through excited or hydrogen-like states, other vibrations, Auger capture and light, so a real one can be far larger. The carrier is taken to be in its band, though many oxides trap holes by themselves. A host's atom between the sites, with an empty site beside it, has sometimes just swung aside by about 1 Å, with its bonds whole. A small v is a vacancy.", "notes_with_values_in_HSE06_unless_they_name_another_method": ["In this host HSE06 traps a hole with no defect, about 0.11 eV from its band's edge. So a defect binds one only by as much as its level is deeper than that.", "Some of these results are doubtful; see the notes after them."], "band_gap_eV": {"HSE06": 5.72, "DD-r²SCAN": 6.58, "HISS": 6.58, "r²SCAN": 4.59}, "level_above_valence_band_eV": {"HSE06": 0.32, "DD-r²SCAN": 0.72, "HISS": 0.7}, "distance_between_the_minima_u½Å": {"HSE06": 2.74, "DD-r²SCAN": 2.62, "HISS": 2.64}, "longest_move_of_an_atom_Å": {"HSE06": 0.35, "DD-r²SCAN": 0.34, "HISS": 0.28}, "part_of_each_relaxation_energy_from_ions_beyond_the_cell_eV": 0.28, "states": [{"charge": 1, "net_spin_μB": 2, "structure_in_HSE06": "One Zr lies on a 7-fold site of Hf, with 7 O at 2.05 to 2.19 Å. One La lies on a 7-fold site of Hf, with 7 O at 2.30 to 2.42 Å. Those two atoms are 4.01 Å apart.", "relaxation_is_a_rough_one_from_an_extended_curve_in": "HSE06, DD-r²SCAN and HISS", "relaxation_energy_eV": {"HSE06": 1.13, "DD-r²SCAN": 1.01, "HISS": 1.28}, "phonon_energy_meV": {"HSE06": 33, "DD-r²SCAN": 35, "HISS": 36}, "Huang_Rhys_factor": {"HSE06": 29.0, "DD-r²SCAN": 24.0, "HISS": 31.0}}, {"charge": 0, "net_spin_μB": 1, "structure_in_HSE06": "One Zr lies on a 7-fold site of Hf, with 7 O at 1.97 to 2.27 Å. One La lies on a 7-fold site of Hf, with 7 O at 2.24 to 2.44 Å. Those two atoms are 3.95 Å apart.", "relaxation_energy_eV": {"HSE06": 1.49, "DD-r²SCAN": 1.49, "HISS": 1.47}, "phonon_energy_meV": {"HSE06": 35, "DD-r²SCAN": 36, "HISS": 37}, "Huang_Rhys_factor": {"HSE06": 38.0, "DD-r²SCAN": 37.0, "HISS": 35.0}}], "electron_capture": {"reaction": "La_Hf–Zr_Hf(+1) + e⁻ → La_Hf–Zr_Hf(0)", "centre": "attractive", "energy_released_eV": {"HSE06": 5.39, "DD-r²SCAN": 5.86, "HISS": 5.87}, "barrier_rests_on_an_extended_curve_in": "HSE06, DD-r²SCAN and HISS", "barrier_on_the_curves_eV": {"HSE06": 2.49, "DD-r²SCAN": "over 2.5", "HISS": "over 2.5"}, "Marcus's_barrier_eV": {"HSE06": "over 2.5", "DD-r²SCAN": "over 2.5", "HISS": "over 2.5"}, "emitted_light_eV": {"HSE06": 3.9, "DD-r²SCAN": 4.37, "HISS": 4.4}, "its_width_at_0_K_eV": {"HSE06": 0.66, "DD-r²SCAN": 0.66, "HISS": 0.63}, "doubts_on_the_cross_section": "In HSE06 the capture releases over three times its relaxation energy, where one vibration gives far too little, and other routes usually take over. An attractive centre often captures much faster through its hydrogen-like states.", "direct_multiphonon_cross_section_at_300_K_cm²": {"HSE06": "under 1e-24", "DD-r²SCAN": "under 1e-24", "HISS": "under 1e-24"}, "in_HSE06": {"coupling_eV_per_u½Å": 0.013, "coupling_taken_at": "La_Hf–Zr_Hf(+1)", "Sommerfeld_factor_at_300_K": 10.0}}, "hole_capture": {"reaction": "La_Hf–Zr_Hf(0) + h⁺ → La_Hf–Zr_Hf(+1)", "centre": "neutral", "energy_released_eV": {"HSE06": 0.32, "DD-r²SCAN": 0.72, "HISS": 0.7}, "barrier_rests_on_an_extended_curve_in": "HSE06, DD-r²SCAN and HISS", "barrier_on_the_curves_eV": {"HSE06": 0.15, "DD-r²SCAN": 0.03, "HISS": 0.07}, "Marcus's_barrier_eV": {"HSE06": 0.19, "DD-r²SCAN": 0.06, "HISS": 0.08}, "absorbed_light_that_frees_the_carrier_eV": {"HSE06": 1.82, "DD-r²SCAN": 2.21, "HISS": 2.18}, "doubts_on_the_cross_section": "A value over 1.4e-14 cm² passes what s-wave scattering allows at 300 K, so it only shows that the capture is very fast.", "direct_multiphonon_cross_section_at_300_K_cm²": {"HSE06": 4.1e-16, "DD-r²SCAN": 5.3e-14, "HISS": 8e-15}, "its_range_among_the_hybrids_in_decades": 2.1, "in_HSE06": {"coupling_eV_per_u½Å": 0.07, "coupling_taken_at": "La_Hf–Zr_Hf(+1)", "Sommerfeld_factor_at_300_K": 1.0, "coefficient_at_300_K_cm³_per_s": 2.7e-09, "cross_section_cm²": {"150 K": 5.1e-17, "450 K": 1.2e-15}, "its_activation_energy_near_300_K_eV": 0.08}}, "agreement_between_methods": {"the_level_lies": {"in the gap's lower half": "HSE06, DD-r²SCAN and HISS"}, "the_lower_barrier_on_the_curves_is": {"the hole's": "HSE06, DD-r²SCAN and HISS"}, "the_electron's_capture_is": {"inverted": "HSE06, DD-r²SCAN and HISS"}, "the_hole's_capture_is": {"not inverted": "HSE06, DD-r²SCAN and HISS"}, "range_of_λ_among_the_hybrids_as_percent_of_its_mean": 9}, "atoms_in_HSE06": {"orbital_that_takes_the_carrier": "By Löwdin's projections at x = 0.5 and one k-point, which can make like atoms differ, it has 37% on O1 (mostly p) and 32% on O2 (mostly p), and 4% on the half of the atoms that is furthest from the defect.", "bonds_and_near_distances_that_change_most_Å_from_+1_to_0": ["O1–O2 2.28 → 2.71", "Hf1–O1 2.226 → 2.078", "Hf2–O2 2.252 → 2.114", "O1–La1 2.343 → 2.237", "O5–Zr1 2.169 → 2.265", "O6–Zr1 2.178 → 2.259", "O1–Zr1 2.050 → 1.971"], "columns": "atom | place at x = 0, in Å from the defect's middle | move to x = 1, in Å | moments at x = 0 and 1, in μB | Bader charges likewise", "nearest_atoms": ["Zr1 | 1.46 1.36 -0.20 | -0.13 0.02 0.00 | -0.01 0.00 | 2.71 2.71", "La1 | -1.46 -1.36 0.20 | -0.01 -0.01 0.00 | 0.07 0.04 | 2.20 2.19", "O1 | -0.48 0.71 -0.30 | 0.10 -0.26 -0.21 | 0.47 0.00 | -1.04 -1.33", "O2 | 0.10 2.79 0.45 | 0.07 0.12 0.06 | 0.41 0.00 | -1.10 -1.35", "O3 | 2.94 2.49 -1.19 | -0.03 -0.01 0.01 | 0.00 0.00 | -1.40 -1.40", "O4 | 1.99 -0.10 1.26 | -0.01 0.01 0.00 | 0.00 0.00 | -1.40 -1.40", "O5 | 2.38 -0.22 -1.37 | 0.02 0.00 -0.02 | 0.00 0.00 | -1.40 -1.41", "O6 | 2.44 2.42 1.44 | 0.03 0.00 0.03 | 0.00 0.00 | -1.40 -1.41", "O7 | 0.65 1.96 -2.14 | -0.03 0.05 -0.01 | 0.01 0.00 | -1.35 -1.35", "O8 | -2.36 -2.87 -1.29 | -0.01 -0.01 -0.01 | 0.00 0.00 | -1.39 -1.40", "O9 | 0.63 -2.32 0.61 | 0.00 -0.03 0.02 | 0.46 0.46 | -1.07 -1.07", "O10 | -0.78 -0.61 2.32 | 0.00 0.01 0.00 | 0.01 0.01 | -1.34 -1.35", "O11 | -2.75 -2.91 1.48 | -0.03 -0.03 0.02 | 0.01 0.00 | -1.39 -1.40", "O12 | -2.72 -0.15 -1.47 | -0.04 -0.01 -0.01 | 0.01 0.01 | -1.40 -1.40", "Hf1 | -1.15 1.00 -2.40 | 0.02 -0.06 0.02 | 0.00 0.00 | 2.77 2.77", "Hf2 | 0.86 3.49 2.45 | -0.01 0.00 -0.02 | 0.01 0.00 | 2.77 2.76"]}, "curves_in_HSE06": {"columns": "x | Q in u½Å | the cell's energy in eV above its own minimum, of La_Hf–Zr_Hf(+1) | of La_Hf–Zr_Hf(0). Brackets mark a point that the curve leaves out, as one charge's electrons are changing their state there or before it, and a dash one that wasn't obtained.", "points": ["-1.40 | -3.84 | 2.626 | –", "-1.07 | -2.93 | 1.426 | –", "-0.73 | -2.01 | 0.625 | –", "-0.40 | -1.11 | 0.176 | (1.648)", "0.00 | 0.00 | 0.000 | 1.206", "0.25 | 0.68 | 0.056 | 0.659", "0.50 | 1.37 | 0.201 | 0.284", "0.75 | 2.05 | (0.353) | 0.069", "1.00 | 2.74 | (0.370) | 0.000", "1.35 | 3.71 | (0.493) | 0.129", "1.77 | 4.84 | (0.926) | 0.588", "2.20 | 6.01 | (1.702) | 1.396", "2.64 | 7.24 | (2.873) | 2.604"]}, "repeats": {"HSE06_in_96_sites_at_one_k_point": {"note": "A relaxation energy is a rough one, from an extended curve.", "level_above_valence_band_eV": 0.38, "distance_u½Å": 2.77, "relaxation_energies_eV": [1.16, 1.5]}, "HSE06_in_288_sites_at_one_k_point": {"note": "A relaxation energy is a rough one, from an extended curve.", "level_above_valence_band_eV": 0.34, "distance_u½Å": 2.92, "relaxation_energies_eV": [1.11, 1.48], "barriers_eV": {"electron": "over 2.5"}, "cross_sections_at_300_K_cm²": {"electron": "under 1e-24", "hole": 3.5e-16}}}, "host_crystal": {"primitive_cell_Å": ["5.1136 0.0000 -0.0068", "0.0000 5.1816 0.0000", "-0.8647 0.0000 5.2237"], "supercell_matrix": [[-1, 2, -1], [1, 2, 1], [2, -1, -1]], "nearest_image_Å": 12.4, "means_over_directions_in_r²SCAN": {"optical_permittivity": 4.55, "static_permittivity": 17.6, "mean_longitudinal_optical_phonon_meV": 83}, "masses_of_one_band_and_valley_in_HSE06": {"electron": {"density_of_states": 1.6, "harmonic_mean": 1.3}, "hole": {"density_of_states": 3.1, "harmonic_mean": 2.7}}}, "notes_on_the_results": {"notes_with_values_in_HSE06_unless_they_name_another_method": ["In r²SCAN a carrier spread over the cell on relaxing, so there are no values.", "With no defect, this host traps two holes in HSE06 as an O–O bond, and this level is little deeper than that, if at all. "]}, "run_times": ["HSE06 relaxation and search for lower electronic states in our DFT code, 3 runs (144 atoms): 35 to 44 s each on one H100.", "HSE06 in our DFT code: both charges' relaxations, the points of both curves, and the searches for lower electronic states, 3 runs (96 to 288 atoms): 175 to 1,108 s each on one H100.", "HSE06 relaxation of the perfect supercell, and band edges in the primitive cell, in our DFT code, 3 runs (96 to 288 atoms): 12 to 42 s each on one H200.", "HSE06 electron–phonon couplings with the band edges in our DFT code, 2 runs (144 to 288 atoms): 106 to 505 s each on one H100.", "DD-r²SCAN in our DFT code: both charges' relaxations, the points of both curves, and the searches for lower electronic states (144 atoms): 395 s on one H100.", "DD-r²SCAN relaxation of the perfect supercell, and band edges in the primitive cell, in our DFT code (144 atoms): 17 s on one H200.", "HISS in our DFT code: both charges' relaxations, the points of both curves, and the searches for lower electronic states (144 atoms): 443 s on one H100.", "HISS relaxation of the perfect supercell, and band edges in the primitive cell, in our DFT code (144 atoms): 49 s on one H200.", "r²SCAN in our DFT code: both charges' relaxations, the points of both curves, and the searches for lower electronic states (144 atoms): 1,313 s on 32 vCPUs (Intel Xeon 6975P-C).", "r²SCAN relaxation of the perfect supercell, and band edges in the primitive cell, in our DFT code (144 atoms): 20 s on 32 vCPUs (AMD EPYC).", "HSE06 search for the two states' crossing in all coordinates, in our DFT code (144 atoms): 1,200 s on one H100."]}